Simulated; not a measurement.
{"formula": "LuMnO3", "space_group": "P6_3cm", "property": "relaxed structure and ground state", "method": {"name": "vdW-DF-cx", "program": "VASP 6.6.1", "in_general": "The crystal is relaxed with density functional theory in VASP, a plane-wave PAW code, using vdW-DF-cx, a nonlocal van der Waals functional, with spin. DFT starts from a learned potential's guess (PET-MAD or PET-OMat) where that lies near the starting structure, and from the starting structure too where the guess goes far. A few collinear magnetic orders are tried wherever a moment survives, and the relaxation keeps the starting symmetry unless such an order lowers it. All this is at 0 K, for perfectly ordered crystals, without zero-point energy, spin–orbit coupling or a Hubbard U. VASP gives the energies, forces and stresses, and our own optimiser moves the atoms and the cell, with the stress corrected for the finite cutoff.", "caveats": ["This functional's exchange is a GGA's, which makes a magnetic insulator's gap far too narrow, or closes it. In our test rev-vdW-DF2 gave NiCl₂ 1.0 eV, where HSE06 gave 4.2."]}, "notes": ["This functional's exchange is a GGA's, which makes a magnetic insulator's gap far too narrow, or closes it. In our test rev-vdW-DF2 gave NiCl₂ 1.0 eV, where HSE06 gave 4.2."], "values": {"volume_Å3_per_atom": 11.73, "density_g_per_cm3": 7.87, "formation_energy_eV_per_atom": -2.762, "band_gap_eV": 0.56, "least_direct_gap_eV": 0.56, "magnetic_order": "ferrimagnetic", "net_spin_moment_μB_per_formula_unit": 1.33, "largest_atomic_spin_moment_μB": 3.03}, "structure": {"cell": {"a": 5.968, "c": 11.414}, "sites": [["Lu", "2a", 0, 0, 0], ["Lu", "4b", "1/3", "2/3", 0.0497], ["Mn", "6c", 0.3337, 0, 0.2786], ["O", "2a", 0, 0, 0.3029], ["O", "4b", "1/3", "2/3", 0.2576], ["O", "6c", 0.3018, 0, 0.1148], ["O", "6c", 0.364, 0, 0.4419]], "relaxed_in": "vdW-DF-cx", "starting_structure": "a measured one from the Crystallography Open Database", "before_relaxation": {"space_group": "P6_3cm", "cell": {"a": 6.038, "c": 11.361}, "sites": [["Lu", "2a", 0, 0, 0], ["Lu", "4b", "1/3", "2/3", 0.0436], ["Mn", "6c", 0.3355, 0, 0.2747], ["O", "2a", 0, 0, 0.3024], ["O", "4b", "1/3", "2/3", 0.2549], ["O", "6c", 0.307, 0, 0.1097], ["O", "6c", 0.3614, 0, 0.4377]]}}, "measured": ["Measured at 293 K: a = 6.038 Å and c = 11.361 Å (Acta Crystallographica E, 2001; COD 2200582). The relaxed volume is 1.9% smaller. In the measured cell, the relaxed fractional coordinates put every atom within 0.05 Å of its measured place."], "notes_on_the_results": {"notes": ["Relaxed LuMnO₃: space group P6_3cm, 30 atoms in the primitive cell, 11.73 Å³ per atom, 7.87 g/cm³", "Neighbours: Lu1 and Lu2 have 7 O at 2.22 to 2.37 Å. Mn has 5 O at 1.87 to 2.01 Å [MnO₅ trigonal bipyramid]. O1 and O2 have 3 Mn at 2.00 to 2.01 Å and 1 Lu at 2.25 to 2.37 Å. O3 and O4 have 1 Mn at 1.87 to 1.88 Å and 3 Lu at 2.22 to 2.27 Å. The shortest Lu–Mn distance is 3.22 Å, Mn–Mn 3.44 Å and Lu–Lu 3.45 Å.", "Formation energy: −2.762 eV per atom, from hcp Lu (space group P6_3/mmc), antiferromagnetic fcc Mn (space group Fm-3m, not its usual form) and O₂ molecules.", "Magnetism: undecided, since the lowest states are too close to rank with confidence. One has opposed spins and no net moment, and the results here are for another, which is ferrimagnetic, with a net moment of 1.33 μB per formula unit (μ₀M = 0.265 T). Spins are opposed in 2/3 of the Mn–Mn pairs at 3.45 Å. The moments within atomic spheres, whose radii are about 0.4 of each atom's shortest bond and so grow with it, are Mn 3.03 and −2.90; O4 0.03 and −0.03 μB.", "This is the lowest state found from 11 collinear starts. On the structure relaxed from parallel spins, rougher runs with fewer k-points give the states these energies in meV per Mn, by the share of Mn–Mn pairs that are opposed: this order (2/3 at 3.48 Å and 2/9 at 6.03 Å), −84; 2/3 at 3.48 Å and 28% at 6.03 Å, −84; 2/3 at 3.48 Å and 2/3 at 6.03 Å, −79; 4/9 at 3.48 Å and 72% at 6.03 Å, −53; parallel, 0. With each relaxed and with the full k-points, this state lies 92 meV per Mn below parallel spins. The gap depends on the order: in vdW-DF-cx and on the same k-points, the other state, with opposed spins and no net moment, has a gap that is 0.10 eV narrower. The list leaves out further states, from −44 up. In the list, the state at 0 is a metal.", "Band gap (vdW-DF-cx): 0.56 eV, direct, at Γ. Both edges belong to the majority spin. The valence bands are as high at a point near k = (0.26, 0, 0), to within 0.01 eV. Here k is in the reciprocal axes of the conventional cell."], "on_the_method": {"caveats": ["Its ground state is ferrimagnetic by opposed spins, unequal in size or number, on sites that are all alike in the starting structure."]}}, "run_times": {"this_calculation": ["VASP, vdW-DF-cx single point, 18 runs (spin-polarised): from 3.2 min (30 atoms, 18 k-points, light settings) to 50 min (60 atoms, 54 k-points) on 32 vCPUs (AMD EPYC), summing to 5.0 h.", "The learned potential PET-OMat, finite-difference Hessian to precondition DFT's relaxation, 3 runs: from 11 s (30 atoms) to 13 s (60 atoms) on 4 vCPUs, summing to 35 s.", "VASP, vdW-DF-cx relaxation, 3 runs (spin-polarised): from 29 min (30 atoms, 32 k-points, 5 steps) to 2.7 h (60 atoms, 16 k-points, 9 steps) on 32 vCPUs (AMD EPYC), summing to 3.7 h.", "VASP, vdW-DF-cx single point with band energies (30 atoms, 108 k-points, bands at 126 k-points, spin-polarised): 44 min on 32 vCPUs (AMD EPYC).", "Together these used 300 vCPU-hours."]}}